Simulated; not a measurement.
{"formula": "TaVB3", "space_group": "Cmcm", "property": "orbital make-up of the electronic states", "method": {"name": "r²SCAN, with Löwdin's projections of the states", "program": "our DFT code", "known_error": "In our tests on 61 crystals, our DFT code and VASP agreed within 0.05 eV on a centre and 1 point on a share nine times in ten, but another choice of orbitals often changes a share by 10 to 60% of itself, and typically moves a centre by 0.1 eV, or by 0.3 for an early metal's d and 0.7 for a metal's p."}, "notes": ["Our DFT code projects the states on free atoms' orbitals, made orthogonal by Löwdin's method, and our own script averages over energy, so counts and shares are approximate.", "A shell's centre is the mean energy of the middle 80% of its filled states, over all its element's atoms, and its marks are the means around their 10% and 90% points. Its count includes its share of the bonds, so a formally empty shell has one too.", "Energies are from the Fermi level, and states are counted down to −17 eV. A shell may have gaps between its marks, so its centre is a mean and needn't be a level. Weight in a distant band can pull a mark far out, and the centre too.", "Densities of states are of both spins, and are converged to about 5%, except beside narrow peaks and in dips. Those at the Fermi level are averaged over about 0.1 eV, so beside a steep edge they take in its tail.", "The rest of the states lies in shells that aren't named, such as most elements' outer s, or in no orbital, as between the atoms. Most metals' empty p shells aren't projected on, so their neighbours' counts and shares take in part of that weight.", "These states are calculated without spin–orbit coupling, which would split Ta 5d."], "structure": {"cell": {"a": 3.191, "b": 18.712, "c": 3.049}, "sites": [["Ta", "4c", 0, 0.0726, 0.25], ["V", "4c", 0, 0.7948, 0.25], ["B", "4c", 0, 0.3779, 0.25], ["B", "4c", 0, 0.4759, 0.25], ["B", "4c", 0, 0.6729, 0.25]], "relaxed_in": "r²SCAN", "starting_structure": "a calculated one from the Alexandria database"}, "values": {"filled_shells": {"Ta 5d": {"electrons_per_atom": 4.0, "centre_eV": -4.97, "lower_mark_eV": -10.6, "upper_mark_eV": -1.2}, "V 3d": {"electrons_per_atom": 3.9, "centre_eV": -2.59, "lower_mark_eV": -5.9, "upper_mark_eV": -0.5}, "B 2p": {"electrons_per_atom": 2.6, "centre_eV": -5.88, "lower_mark_eV": -10.6, "upper_mark_eV": -3.0}}, "states_at_the_fermi_level_per_eV_per_atom": 0.35, "mean_states_per_eV_per_atom_in_ranges_from_the_fermi_level": {"−1.5 to 0 eV": 0.23, "−0.3 to 0 eV": 0.32, "0 to 0.3 eV": 0.3, "0 to 1.5 eV": 0.48}, "shares_at_the_fermi_level_percent": {"V 3d": 60, "Ta 5d": 25, "B 2p": 13, "the rest": 2}, "states_at_the_fermi_level_per_eV_per_atom_of_its_element": {"Ta 5d": 0.44, "V 3d": 1.05, "B 2p": 0.075}}, "ground_state": {"method": "r²SCAN", "program": "our DFT code", "energy_above_hull_meV_per_atom": 19, "magnetic_order": "none"}, "notes_on_the_results": {"notes": ["Within 1.5 eV of the Fermi level the density of states, per eV and atom and averaged over about 0.1 eV, is highest (0.80) at +1.40 eV. Within 1.5 eV of the Fermi level it is lowest (0.13) at −0.90 eV."]}, "run_times": {"this_property": ["Our DFT code, r²SCAN single point with density of states (10 atoms, 1,452 k-points, 21×21×21 k-mesh for the density of states): 37 s on 16 vCPUs (AMD EPYC)."]}}